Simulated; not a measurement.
{"layers_of": "F", "formula": "F", "series": "Only the coverage changes.", "face": "ε-TaN(10-11)", "about": "Part of a network of reactions for the thermal atomic layer deposition of TaN on itself. The slab was cut from the crystal at rev-vdW-DF2's lattice (a = 5.210, c = 2.913 Å), and is 9.2 Å thick, with its lowest 58% of atoms held and N outermost. In rev-vdW-DF2 it had the lowest surface energy of 12 endings with the film's own formula, of 4 low-index faces that aren't polar, each in its smallest cell. In rev-vdW-DF2's tests of this slab with Cl, CO and an adatom, a finer k-mesh than the energies' moved an energy of adsorption by up to 0.02 eV (0.7%), a wider cell (where the site was the same) by 0.006 eV (0.3%), and more held layers by 0.03 eV (1.1%), where the percentages are of those energies' mean size. Vibrations are taken on a rigid slab, so by the reduced mass the stretch of a bond to one of its N, other than H's, can be a quarter or more too low. The film is taken to be this form of the crystal, though it may grow in another, or be amorphous.", "method": "Plane-wave PAW DFT in our DFT code. rev-vdW-DF2 made the structures and vibrations, from starts that learned potentials proposed, and r²SCAN+rVV10, optB88-vdW and RPBE are single points on those structures. optB88-vdW is close kin to rev-vdW-DF2, so their agreement shows little. RPBE has no dispersion, so it binds large fragments too weakly, to the slab and to each other. A star marks what is adsorbed. Energies are electronic, with no zero-point energy unless they say so. PET-MAD ran with D3 dispersion. The slab is Ta48N48, with its lowest 56 atoms held, in a cell of 1.12 nm² by 25 Å, with a dipole correction. Its k-mesh is 2×2 shifted for structures and 3×3 shifted for energies, which are extrapolated from a Gaussian smearing of 0.2 eV. Each energy had a search for lower electronic states. rev-vdW-DF2's also tested for a magnet, and the other methods have spin only where it found one. Each layer is the lowest that was found with every copy whole and touching the slab, and with no atom of the slab over about 1.8 Å from its site. It has to repeat with the cell, so an order that doesn't fit is missed. Copies may not come within bonding distance, of about 1.25 single bonds, except by metal, Si or B atoms, or as bare P. Nothing here tests a layer against breaking up, or against a compound of the film.", "known_errors": ["Against 9 binding energies of H, O and small molecules on Ru, Rh and Ir, derived from measurements, the mean absolute error was 0.33 eV (29% of the mean size) in rev-vdW-DF2, 0.49 (43%) in r²SCAN+rVV10, 0.33 (29%) in optB88-vdW and 0.29 (25%) in RPBE. In rev-vdW-DF2, all of them were too strong. RPBE's error is mostly that of NH₃ and two alkanes, which it binds too weakly or not at all. In rev-vdW-DF2, 7 differences between them of over 0.2 eV (0.61 on average) were 25% off, and 100% had the right sign. So rev-vdW-DF2 missed our pass mark (0.2 eV and 25%, with differences under 50% off and 85% right in sign). Trends between faces are barely tested. No measured case had a halogen, a precursor or a large ligand, or was on Mo or a compound.", "Against the 7 densest layers seen in vacuum on Ru and Rh, the mean absolute error was 0.10 of a layer (17% of the mean size) in rev-vdW-DF2, 0.14 (23%) in r²SCAN+rVV10, 0.10 (17%) in optB88-vdW and 0.08 (14%) in RPBE. Ours end where one more molecule binds by under 30 kT, partly at assumed temperatures, and Cl's and Br's were 56% and 31% too dense in rev-vdW-DF2, though slow sticking may limit the measured ones. Against 2 measured falls of binding with coverage on Ru, the mean absolute error was 0.18 eV (41% of the mean size) in rev-vdW-DF2, 0.15 (34%) in r²SCAN+rVV10, 0.18 (40%) in optB88-vdW and 0.07 (16%) in RPBE. So rev-vdW-DF2 met our pass mark (20% in the layers, and 0.2 eV and 50% in the falls). No measured case was of a large ligand, or on Mo or a compound.", "For 42 random fragments and faces, a search twice as long from another seed differed by 0.010 eV a copy on average over 216 counts (4% of their mean change with coverage), and 0.24 at worst, where no atom of the slab had moved by over 0.8 Å. Where one had, it was 0.037 eV a copy on average over 69 counts (11% of their mean change with coverage), and 0.23 at worst.", "In 54 random cases with no spin in the narrower cells, VASP's r²SCAN+rVV10 gave the changes in a copy's mean energy with coverage within 0.011 eV of this program's on average (2.4% of their mean size), and 0.05 eV at worst."], "search": "At each count the learned potential PET-MAD began 48 to 80 relaxations, of ordered and random arrangements and of changes to the lowest. Another learned potential also ranked the lowest, with short anneals. DFT relaxed up to 4 of each count, and a lower one may exist.", "reaction": "½ F2(g) → F*", "how_to_read": "A further copy's energy is the mean for those added since the row before. Structures have z from the clean slab's highest atom. Only the last listed copy vibrates, with everything else still, and it needn't be a typical one.", "clean_face_in_rev-vdW-DF2": {"sides_Å": [[10.74, 0.0], [0.0, 10.42]], "repeats_of_its_smallest_cell": 4, "work_function_eV": 4.28, "highest_atoms_Å": "N 3.90 6.23 -2.36; N 9.27 8.84 -2.36; N 3.90 1.02 -2.36; N 9.27 3.63 -2.36; N 3.04 3.61 -1.82; N 8.41 6.21 -1.82; N 3.04 8.82 -1.82; N 8.41 1.00 -1.82; Ta 4.98 2.63 -1.22; Ta 10.35 5.23 -1.22; Ta 4.98 7.84 -1.22; Ta 10.35 0.02 -1.22; Ta 1.49 2.60 -0.89; Ta 6.86 5.21 -0.89; Ta 1.49 7.81 -0.89; Ta 6.86 0.00 -0.89; N 1.63 5.80 -0.83; N 7.01 8.41 -0.83; N 1.64 0.59 -0.83; N 7.01 3.20 -0.83; Ta 3.73 5.24 -0.56; Ta 9.10 7.85 -0.56; Ta 3.73 0.03 -0.56; Ta 9.10 2.64 -0.56; N 10.74 3.59 0.00; N 5.37 6.20 0.00; N 10.74 8.80 0.00; N 5.37 0.99 0.00"}, "layers": [{"copies": 1, "per_nm²": 0.9, "each_further_copy_eV": {"rev-vdW-DF2": -5.08, "r²SCAN+rVV10": -5.37, "optB88-vdW": -5.16, "RPBE": -4.86, "range": "0.51 eV, 10% of their mean size (0.29 eV without RPBE)", "signs": "agree"}, "in_rev-vdW-DF2": {"copies_by_their_bonds": {"F to 1 Ta": 1}, "bonds_to_the_slab_Å": {"F–Ta": "1.90"}, "mean_bader_charge_e": -0.68, "work_function_eV": 4.61, "largest_move_of_a_slab_atom_Å": 0.15, "the_last_copy's_wavenumbers_cm-1": "98 146 580", "structure_Å": "F 3.08 9.94 1.31"}}, {"copies": 4, "per_nm²": 3.6, "each_further_copy_eV": {"rev-vdW-DF2": -5.07, "r²SCAN+rVV10": -5.36, "optB88-vdW": -5.15, "RPBE": -4.84, "range": "0.52 eV, 10% of their mean size (0.29 eV without RPBE)", "signs": "agree"}, "mean_of_all_copies_eV": {"rev-vdW-DF2": -5.07, "r²SCAN+rVV10": -5.36, "optB88-vdW": -5.15, "RPBE": -4.84}, "in_rev-vdW-DF2": {"copies_by_their_bonds": {"F to 1 Ta": 4}, "bonds_to_the_slab_Å": {"F–Ta": "1.89"}, "to_the_nearest_other_copy_Å": "5.21", "mean_bader_charge_e": -0.66, "work_function_eV": 5.53, "largest_move_of_a_slab_atom_Å": 0.16, "the_last_copy's_wavenumbers_cm-1": "96 144 593", "structure_Å": "F 8.44 7.26 1.29; F 8.44 2.05 1.29; F 3.06 4.65 1.29; F 3.07 9.86 1.29"}}, {"copies": 8, "per_nm²": 7.1, "each_further_copy_eV": {"rev-vdW-DF2": -4.43, "r²SCAN+rVV10": -4.75, "optB88-vdW": -4.49, "RPBE": -3.99, "range": "0.76 eV, 17% of their mean size (0.32 eV without RPBE)", "signs": "agree"}, "mean_of_all_copies_eV": {"rev-vdW-DF2": -4.75, "r²SCAN+rVV10": -5.05, "optB88-vdW": -4.82, "RPBE": -4.41}, "in_rev-vdW-DF2": {"copies_by_their_bonds": {"F to 1 Ta": 4, "F to 2 Ta": 4}, "bonds_to_the_slab_Å": {"F–Ta": "1.89 to 2.12"}, "to_the_nearest_other_copy_Å": "2.54", "mean_bader_charge_e": -0.67, "work_function_eV": 6.27, "largest_move_of_a_slab_atom_Å": 0.23, "the_last_copy_is_bonded": "F to 2 Ta", "the_last_copy's_wavenumbers_cm-1": "197 366 430", "structure_Å": "F 2.86 10.48 1.36; F 2.86 5.27 1.36; F 8.23 7.88 1.36; F 8.23 2.67 1.36; F 4.51 8.74 0.53; F 4.51 3.53 0.53; F -0.86 6.14 0.53; F -0.86 0.93 0.53"}}, {"copies": 12, "per_nm²": 10.7, "each_further_copy_eV": {"rev-vdW-DF2": -3.82, "r²SCAN+rVV10": -4.26, "optB88-vdW": -3.9, "RPBE": -3.24, "range": "1.02 eV, 27% of their mean size (0.44 eV without RPBE)", "signs": "agree"}, "mean_of_all_copies_eV": {"rev-vdW-DF2": -4.44, "r²SCAN+rVV10": -4.79, "optB88-vdW": -4.51, "RPBE": -4.02}, "in_rev-vdW-DF2": {"copies_by_their_bonds": {"F to 2 Ta": 10, "F to 1 Ta": 2}, "bonds_to_the_slab_Å": {"F–Ta": "1.91 to 2.40"}, "to_the_nearest_other_copy_Å": "2.43 to 2.52", "mean_bader_charge_e": -0.69, "work_function_eV": 5.86, "largest_move_of_a_slab_atom_Å": 0.23, "the_last_copy_is_bonded": "F to 2 Ta", "the_last_copy's_wavenumbers_cm-1": "204 337 409", "structure_Å": "F 7.96 7.17 1.11; F 10.16 6.30 0.50; F 7.96 1.96 1.11; F 10.16 1.09 0.50; F 4.74 8.88 0.48; F 2.39 9.42 0.81; F 8.37 4.54 0.42; F 2.95 6.97 0.56; F 2.95 1.76 0.56; F 4.74 3.67 0.48; F 2.39 4.21 0.81; F 8.37 9.75 0.42"}}, {"copies": 14, "per_nm²": 12.5, "each_further_copy_eV": {"rev-vdW-DF2": -2.88, "r²SCAN+rVV10": -3.14, "optB88-vdW": -2.97, "RPBE": -2.4, "range": "0.74 eV, 26% of their mean size (0.26 eV without RPBE)", "signs": "agree"}, "mean_of_all_copies_eV": {"rev-vdW-DF2": -4.22, "r²SCAN+rVV10": -4.55, "optB88-vdW": -4.29, "RPBE": -3.79}, "in_rev-vdW-DF2": {"copies_by_their_bonds": {"F to 2 Ta": 11, "F to 1 Ta": 2, "F to 3 Ta": 1}, "bonds_to_the_slab_Å": {"F–Ta": "1.86 to 2.33"}, "to_the_nearest_other_copy_Å": "2.31 to 2.54", "mean_bader_charge_e": -0.68, "work_function_eV": 6.18, "largest_move_of_a_slab_atom_Å": 0.74, "the_last_copy_is_bonded": "F to 2 Ta", "the_last_copy's_wavenumbers_cm-1": "267 313 427", "structure_Å": "F 4.72 3.70 0.49; F 10.04 6.18 0.55; F 8.91 8.13 1.93; F 7.53 6.44 0.85; F 6.68 9.79 1.25; F 2.81 1.70 0.64; F 8.34 4.28 0.54; F 8.77 9.85 0.15; F 10.26 1.16 0.47; F 7.80 1.62 0.82; F 2.34 4.13 0.76; F 2.85 6.86 0.72; F 4.56 8.82 0.46; F 2.27 9.31 0.75"}}, {"copies": 16, "per_nm²": 14.3, "mean_of_all_copies_eV": {"rev-vdW-DF2": -4.05, "r²SCAN+rVV10": -4.36, "optB88-vdW": -4.13, "RPBE": -3.65}, "in_rev-vdW-DF2": {"copies_by_their_bonds": {"F to 2 Ta": 9, "F to 1 Ta": 5, "F to 3 Ta": 2}, "bonds_to_the_slab_Å": {"F–Ta": "1.85 to 2.37"}, "to_the_nearest_other_copy_Å": "2.30 to 2.58", "mean_bader_charge_e": -0.66, "work_function_eV": 6.59, "largest_move_of_a_slab_atom_Å": 1.37, "the_last_copy_is_bonded": "F to 3 Ta", "the_last_copy's_wavenumbers_cm-1": "283 411 496", "structure_Å": "F 2.25 3.47 0.79; F 4.63 3.24 0.52; F 2.42 -1.24 0.74; F 6.22 5.04 1.51; F 9.98 6.14 0.47; F 7.77 6.74 0.87; F 6.23 9.86 2.20; F 3.41 0.93 1.30; F 8.49 9.24 1.02; F 10.04 0.98 0.48; F 8.35 3.88 1.02; F 7.67 1.26 0.83; F 3.58 5.22 1.85; F 1.44 7.02 1.25; F 4.87 8.89 0.47; F 3.65 6.97 0.18"}}, {"copies": 18, "per_nm²": 16.1, "mean_of_all_copies_eV": {"rev-vdW-DF2": -3.91, "r²SCAN+rVV10": -4.23, "optB88-vdW": -4.0, "RPBE": -3.51}, "in_rev-vdW-DF2": {"copies_by_their_bonds": {"F to 2 Ta": 8, "F to 1 Ta": 6, "F to 3 Ta": 4}, "bonds_to_the_slab_Å": {"F–Ta": "1.87 to 2.33"}, "to_the_nearest_other_copy_Å": "2.15 to 2.54", "mean_bader_charge_e": -0.66, "work_function_eV": 6.48, "largest_move_of_a_slab_atom_Å": 1.71, "the_last_copy_is_bonded": "F to 1 Ta", "the_last_copy's_wavenumbers_cm-1": "192 245 541", "structure_Å": "F 8.40 3.83 1.10; F 4.78 5.47 1.36; F 6.31 9.02 2.37; F 8.40 9.04 1.10; F 6.31 3.81 2.37; F 4.86 8.57 0.46; F 4.86 3.36 0.46; F 3.42 7.00 0.15; F 1.28 7.05 1.21; F 4.78 0.26 1.36; F 7.36 1.03 0.99; F 9.79 0.97 0.49; F 2.46 4.07 0.92; F 2.46 9.28 0.92; F 1.28 1.84 1.21; F 3.42 1.79 0.15; F 9.79 6.18 0.49; F 7.36 6.24 1.00"}}, {"copies": 20, "per_nm²": 17.9, "mean_of_all_copies_eV": {"rev-vdW-DF2": -3.83, "r²SCAN+rVV10": -4.13, "optB88-vdW": -3.93, "RPBE": -3.44}, "in_rev-vdW-DF2": {"copies_by_their_bonds": {"F to 3 Ta": 8, "F to 1 Ta": 8, "F to 2 Ta": 4}, "bonds_to_the_slab_Å": {"F–Ta": "1.89 to 2.50"}, "to_the_nearest_other_copy_Å": "2.36 to 2.53", "mean_bader_charge_e": -0.68, "work_function_eV": 5.97, "largest_move_of_a_slab_atom_Å": 1.49, "the_last_copy_is_bonded": "F to 1 Ta", "the_last_copy's_wavenumbers_cm-1": "220 226 572", "structure_Å": "F 8.85 4.25 0.45; F 5.58 5.61 1.72; F 6.94 8.69 1.91; F 8.85 9.47 0.43; F 6.93 3.48 1.92; F 4.87 8.77 0.47; F 4.87 3.56 0.47; F 3.48 6.86 0.45; F 1.56 6.09 1.92; F 5.58 0.40 1.72; F 7.84 1.21 0.90; F 10.24 0.96 0.47; F 2.47 3.82 0.90; F 2.46 9.03 0.90; F 1.57 0.88 1.92; F 3.48 1.65 0.44; F 10.24 6.16 0.47; F 7.83 6.42 0.90; F 0.21 3.01 1.72; F 0.21 8.22 1.72"}}, {"copies": 21, "per_nm²": 18.8, "mean_of_all_copies_eV": {"rev-vdW-DF2": -3.55, "r²SCAN+rVV10": -3.85, "optB88-vdW": -3.62, "RPBE": -3.13}, "in_rev-vdW-DF2": {"copies_by_their_bonds": {"F to 2 Ta": 8, "F to 1 Ta": 6, "F to 3 Ta": 5, "F to 1 N": 2}, "bonds_to_the_slab_Å": {"F–N": "1.44 to 1.46", "F–Ta": "1.85 to 2.47"}, "to_the_nearest_other_copy_Å": "2.17 to 2.53", "mean_bader_charge_e": -0.62, "work_function_eV": 6.63, "largest_move_of_a_slab_atom_Å": 1.63, "the_last_copy_is_bonded": "F to 3 Ta", "the_last_copy's_wavenumbers_cm-1": "221 373 539", "structure_Å": "F 3.46 7.07 0.08; F 5.02 8.57 0.69; F 6.19 4.44 2.37; F 7.95 8.30 1.41; F 3.80 5.37 1.67; F 2.29 3.80 0.81; F 6.25 9.97 2.40; F 8.48 9.82 -0.19; F 3.44 1.82 0.03; F 8.31 3.61 1.16; F 1.32 1.73 1.14; F 9.84 6.11 0.47; F 9.91 1.05 0.47; F 1.29 6.92 1.13; F 10.67 3.92 1.38; F 7.56 6.10 0.77; F 3.80 0.16 1.66; F 7.44 1.22 0.88; F -0.19 9.08 1.38; F 2.26 -1.40 0.83; F 4.89 3.34 0.61"}}, {"copies": 22, "per_nm²": 19.7, "mean_of_all_copies_eV": {"rev-vdW-DF2": -3.34, "r²SCAN+rVV10": -3.63, "optB88-vdW": -3.4, "RPBE": -2.89}, "in_rev-vdW-DF2": {"copies_by_their_bonds": {"F to 2 Ta": 9, "F to 1 Ta": 6, "F to 3 Ta": 4, "F to 1 N": 3}, "bonds_to_the_slab_Å": {"F–N": "1.42 to 1.46", "F–Ta": "1.86 to 2.42"}, "to_the_nearest_other_copy_Å": "2.23 to 2.52", "mean_bader_charge_e": -0.59, "work_function_eV": 7.31, "largest_move_of_a_slab_atom_Å": 1.48, "the_last_copy_is_bonded": "F to 2 Ta", "the_last_copy's_wavenumbers_cm-1": "239 279 605", "structure_Å": "F 0.12 3.91 1.30; F 8.76 4.48 0.03; F 10.15 1.01 0.43; F 6.66 4.34 1.11; F 8.46 9.86 0.09; F 10.09 6.25 0.47; F 7.68 6.42 0.64; F 0.08 9.35 1.36; F 6.46 9.37 2.24; F 4.59 3.29 0.46; F 2.30 3.68 0.65; F 4.76 0.60 1.21; F 2.39 1.37 0.92; F 8.77 8.12 1.62; F 5.48 6.64 1.30; F 1.36 7.17 1.23; F 2.41 9.28 0.77; F 3.50 5.32 1.67; F 4.76 8.84 0.46; F 3.37 7.14 0.09; F 8.78 2.66 1.58; F 7.21 1.26 0.76"}}], "denser_layers": "The search stopped once further copies bound over 3.5 eV more weakly than a lone one on PET-MAD. ", "unevenness": "In rev-vdW-DF2 these counts lie above patches of a thinner and a denser layer: 18 (0.40 eV a cell), 21 (0.60 eV a cell). Either the copies gather into islands, or the denser layer rebuilds the face, or the cell or the search missed a lower arrangement.", "lower_structures": ["In rev-vdW-DF2, with 18 in the cell, a start in which one of the slab's atoms left its site ended 0.54 eV a cell lower, so that layer is at best metastable.", "In rev-vdW-DF2, with 21 in the cell, a start in which one of the slab's atoms left its site ended 5.73 eV a cell lower, so that layer is at best metastable.", "In rev-vdW-DF2, with 22 in the cell, a start in which one of the slab's atoms left its site ended 11.21 eV a cell lower, so that layer is at best metastable."], "whether_the_methods_agree_on_further_copies": {"margin_eV": 0.05, "on_each_member's_sign": {"agree": 5, "disagree": 0}, "on_each_pair's_order": {"agree": 9, "disagree": 0, "too_close_to_tell": 1}}, "doubts": ["Some of these results are doubtful; see the notes after them."], "notes_on_the_results": {"doubts": ["With 16, 18, 20, 21, 22 in the cell, atoms of the slab move by up to 1.7 Å, which the listed structures don't show. So those energies include a lifting of atoms or a rebuilding of the face, which wasn't searched for itself. They can lie several eV a cell above the lowest, so no further copy's energy is listed between such a row and the next."]}, "run_times": ["a search for a fragment's layers with the learned potential PET-MAD (120 atoms): 3,205 s on 16 vCPUs (Intel Xeon).", "anneals by molecular dynamics, and relaxations with a learned potential, and not DFT, 10 runs (97 to 118 atoms): 80 to 133 s each on one shared H100.", "relaxations with a learned potential, and not DFT, 10 runs (97 to 118 atoms): 1 to 4 s each on one shared H100.", "rev-vdW-DF2 relaxation of a slab in our DFT code, 38 runs (96 to 118 atoms): 71 to 1,230 s each on 16 vCPUs (AMD EPYC, Intel Xeon).", "rev-vdW-DF2 single point on a slab in our DFT code, with a search for lower electronic states, 12 runs (96 to 118 atoms): 51 to 1,874 s each on 16 vCPUs (AMD EPYC, Intel Xeon).", "r²SCAN+rVV10 single point on a slab in our DFT code, with a search for lower electronic states, 11 runs (96 to 118 atoms): 229 to 875 s each on 16 vCPUs (AMD EPYC, Intel Xeon).", "optB88-vdW single point on a slab in our DFT code, with a search for lower electronic states, 11 runs (96 to 118 atoms): 78 to 330 s each on 16 vCPUs (AMD EPYC, Intel Xeon).", "RPBE single point on a slab in our DFT code, with a search for lower electronic states, 11 runs (96 to 118 atoms): 66 to 153 s each on 16 vCPUs (AMD EPYC, Intel Xeon).", "rev-vdW-DF2 force constants of an adsorbate by finite differences in our DFT code, 10 runs (97 to 118 atoms): 138 to 461 s each on 16 vCPUs (AMD EPYC, Intel Xeon)."]}